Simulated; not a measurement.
{"formula": "In3SnSe6", "space_group": "P2_1/m", "property": "band gap", "method": {"name": "HSE06, without phonons or spin–orbit coupling, but for the values that name the coupling", "program": "dft", "known_error": "In our tests HSE06 closed several narrow gaps, of up to 0.3 eV, and an optical one of 0.75 eV. A zero can also be false where the real crystal has a lower symmetry."}, "notes": ["The calculation keeps the crystal's symmetry, so it could miss a gap that needs orbitals or charges to order, or atoms to pair."], "values": {"band_gap_eV": 0.0, "band_gap_with_spin_orbit_eV": 0.0}, "structure": {"cell": {"a": 11.693, "b": 3.89, "c": 12.89, "beta": 119.35}, "sites": [["In", "2e", 0.0743, 0.25, 0.3855], ["In", "2e", 0.2688, 0.25, 0.0425], ["In", "2e", 0.6372, 0.25, 0.689], ["Sn", "2e", 0.2692, 0.25, 0.7594], ["Se", "2e", 0.0426, 0.25, 0.7727], ["Se", "2e", 0.3239, 0.25, 0.4368], ["Se", "2e", 0.489, 0.25, 0.2543], ["Se", "2e", 0.64, 0.25, 0.0606], ["Se", "2e", 0.85, 0.25, 0.906], ["Se", "2e", 0.855, 0.25, 0.4212]], "relaxed_in": "r²SCAN+rVV10", "starting_structure": "a calculated one from the Alexandria database"}, "ground_state": {"method": "r²SCAN+rVV10", "program": "dft", "energy_above_hull_meV_per_atom": 68, "band_gap_eV": 0.0, "band_gap_with_spin_orbit_eV": 0.0, "magnetic_order": "none"}, "notes_on_the_results": {"notes": ["When HSE06 is made self-consistent with spin–orbit coupling, there is still no gap."]}, "run_times": {"this_property": ["HSE06 single point with band energies (20 atoms, 48 k-points, bands at 10 k-points): 62 s on 32 vCPUs (Intel Xeon).", "r²SCAN+SOC single point with band energies (20 atoms, 60 k-points, with a search for the band edges over many further k-points): 84 s on 16 vCPUs (Intel Xeon).", "HSE06+SOC single point with band energies (20 atoms, 48 k-points, bands at 3 k-points): 33 min on 8 vCPUs (Intel Xeon).", "r²SCAN single point (20 atoms, 18 k-points): 17 s on 4 vCPUs (Intel Xeon).", "r²SCAN single point (20 atoms, 192 k-points): 16 s on 16 vCPUs (AMD EPYC).", "r²SCAN single point with band energies (20 atoms, 90 k-points, bands at 156 k-points): 70 s on 16 vCPUs (Intel Xeon).", "Together these used 5.7 vCPU-hours."]}}